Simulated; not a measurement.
{"material": "amorphous Al₅₇Si₂₆Y₁₇ oxide", "family": "silicate, aluminate and oxynitride glasses", "design": {"Al": 57, "Mg": 0, "Sr": 0, "La": 0, "Y": 17, "Sc": 0, "Ta": 0, "Ti": 0, "nitrogen": 0}, "nominal_atomic_percent": {"Al": 21.67, "Si": 9.89, "Y": 6.46, "O": 61.98}, "method": "A learned potential (a NEP fitted to r²SCAN) cooled 16 melts of about 398 atoms from 3494 K at 7 K/ps in LAMMPS. Anions were kept from pairing in the melts, and any percentage of N in the name is of the anions. The densities and neighbours are the potential's, at 300 K, over the 16 that stayed amorphous. The mean coordination counts the anions around a cation, which lie within 2.4 Å of Al, 2.1 Å of Si and 3 Å of Y. The neighbours are counted in the same way. The rest are means over small cells, which the potential quenched faster. r²SCAN in the DFT code relaxed the atoms without spin, in a cell whose volume the potential had set, and HSE06 was run on the result. A gap lies between a cell's highest filled and lowest empty levels at Γ, so tail and defect states count. The formation energy is from the elements' crystals and O₂ and N₂ molecules, with no correction. The quench is many orders of magnitude faster than any real melt's, and the glass has no hydrogen or pores, so a deposited film may be denser or lighter. This composition may crystallise or unmix when it is really melted.", "check_against_measurements": {"summary": "This method's density was compared with 56 measurements on bulk silicate, aluminate and oxynitride glasses, of which 23 were new after the potential's last refit. It was 4% low on average and 11% low at worst, in the only glass with Ta, and a change between two glasses was off by 3.7% (root mean square). Only one glass had Ti, and every one with nitrogen also had Mg, Sr, Sc, Y or La. The number density is the same quantity over the known mean mass, so it has the same errors. No deposited film was compared, and nor was any gap, formation energy or coordination number.", "properties": {"density": {"bar": "met", "least_change_taken_as_resolved": "8%"}, "number density": {"bar": "met", "least_change_taken_as_resolved": "8%"}}}, "density_g_per_cm3": {"mean": 3.162, "standard_error": 0.01}, "atoms_per_nm3": {"mean": 78.399, "standard_error": 0.255}, "mean_coordination": {"mean": 4.628, "standard_error": 0.011}, "formation_energy_ev_per_atom": {"mean": -3.187, "standard_error": 0.007}, "r2scan_gap_ev": {"mean": 4.366, "standard_error": 0.129}, "hse06_gap_ev": {"mean": 5.447, "standard_error": 0.129}, "each_glass_density_g_per_cm3": [3.182, 3.204, 3.165, 3.162, 3.152, 3.142, 3.189, 3.198, 3.169, 3.205, 3.081, 3.18, 3.096, 3.142, 3.22, 3.105], "neighbours": {"Al": {"O": {"number": 4.314, "distance_angstrom": 1.809}}, "Si": {"O": {"number": 4.013, "distance_angstrom": 1.635}}, "Y": {"O": {"number": 6.619, "distance_angstrom": 2.383}}}, "small_cells": {"asked": 6, "relaxed": 6, "with_hse06": 6, "whose_relaxation_ended_early": 0, "with_crystalline_order": 0}, "run_times": ["a learned potential's quench at 7 K/ps in LAMMPS, 4 melts to a run, 4 runs (397 to 400 atoms): 4,250 to 4,301 s each on 4 vCPUs (AMD EPYC).", "a learned potential's quench of 6 small cells in LAMMPS (79 atoms): 260 s on 4 vCPUs (AMD EPYC).", "r²SCAN relaxation, 6 runs (79 to 81 atoms): 23 to 72 s each on 16 vCPUs (AMD EPYC, Intel Xeon).", "r²SCAN single point, 6 runs (79 to 81 atoms): 7 to 19 s each on 16 vCPUs (AMD EPYC, Intel Xeon).", "HSE06 single point, 6 runs (79 to 81 atoms): 12 to 44 s each on 16 vCPUs (AMD EPYC, Intel Xeon)."]}